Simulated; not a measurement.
{"formula": "Hf2Ni", "space_group": "I4/mcm", "property": "phonon-limited electrical resistivity", "method": {"name": "Harmonic phonons and their coupling to the electrons by linear response in r²SCAN, without spin–orbit coupling, and then the Boltzmann equation, whose result our own script scales to the converged plasma energy", "program": "dft", "known_error": "In our tests it gave 0.35 to 1.6 times the measured resistivities of 37 compounds, and typically 0.85 times."}, "notes": ["The mesh of phonons stands for a supercell 16 Å wide. The electrons' smearing of 0.4 eV, with which the phonons were calculated, can hide a weak charge-density wave. For the sums over the Fermi surface, the phonons and their coupling were interpolated onto a much denser mesh.", "The resistivity that is given without an axis is the inverse of the conductivity's mean over directions, the mean free path is a mean too, and the plasma energy a root mean square.", "In our tests on 20 superconductors, λ in r²SCAN was typically 1.5 times the value inferred from experiment."], "caution": "Some of these results are doubtful; see the notes after them.", "structure": {"cell": {"a": 6.377, "c": 5.23}, "sites": [["Hf", "8h", 0.165, 0.665, 0], ["Ni", "4a", 0, 0, 0.25]], "relaxed_in": "r²SCAN", "starting_structure": "a measured one from the Crystallography Open Database"}, "values": {"resistivity_300K_microohm_cm": 110, "resistivity_by_axis_300K_microohm_cm": {"a": 130, "c": 87}, "resistivity_rise_300K_percent_per_K": 0.35, "resistivity_77K_microohm_cm": 23, "resistivity_of_8nm_wire_along_best_of_three_axes_300K_microohm_cm": 110, "current_weighted_mean_free_path_300K_nm": 3.2, "drude_lifetime_300K_fs": 11, "electronic_thermal_conductivity_by_wiedemann_franz_300K_W_per_m_K": 6.5, "plasma_energy_eV": 2.0, "plasma_energy_by_axis_eV": {"a": 1.9, "c": 2.2}, "root_mean_square_fermi_speed_1e6_m_per_s": 0.24, "states_of_both_spins_at_fermi_level_per_eV_per_atom": 0.48, "electron_phonon_coupling_lambda": 0.35, "transport_electron_phonon_coupling": 0.36, "phonon_energy_below_which_half_of_the_transport_coupling_lies_meV": 10, "phonon_energy_below_which_half_of_the_resistivity_at_77K_lies_meV": 8.8}, "ground_state": {"method": "r²SCAN", "program": "dft", "energy_above_hull_meV_per_atom": 13, "magnetic_order": "none"}, "notes_on_the_results": {"notes": ["The density of states is averaged over much less than 0.1 eV, and a mean over that range differs from it.", "In μΩ cm, the resistivity is 1207 times the transport coupling, λ_tr, over the square of the plasma energy in eV, times 0.98 for how fully 300 K excites the phonons, and times 1.06 for the rest: the current favours the states that scatter least, and the bands change within kT of the Fermi level. The rise with temperature and the value at 77 K are by Ziman's formula, which at 77 K lay 10 to 80% above the full Boltzmann equation in our tests.", "The wire is a square one along c, the best of three directions at right angles, whose walls scatter every electron diffusely. Wires in other directions may differ: in our two tests on cubic metals, they gave up to 7% more in NiAl, and about twice as much in ReO₃.", "The mean free path isn't scaled to the converged plasma energy, and its convergence with the mesh for the Fermi surface wasn't checked. With an eighth of the points on the mesh for the Fermi surface, the resistivity comes out 5% lower, and changes by up to 10% along single directions, and the wire's differs by 10%. That is usually mostly the coarser mesh's own error, and no error bar. The full mesh's density of states is within 3% of the converged one. The phonons' own mesh wasn't refined. The phonons were calculated directly at none of the wavevectors that would double the primitive cell, so an instability there could be missed.", "The remaining notes are on the crystal's structure and ground state.", "Learned potentials relaxed some other structures of this formula and put them higher, and DFT didn't calculate them, so one may still be lower."]}, "run_times": {"this_property": ["r²SCAN single point, 2 runs (6 atoms): 6 s (5×5×5 k-mesh) and 16 s (864 k-points) on 4 vCPUs (AMD EPYC).", "r²SCAN relaxation (6 atoms, 7×7×7 k-mesh, 4 steps): 9 s on 4 vCPUs (AMD EPYC).", "r²SCAN DFPT electron–phonon coupling with its ground state, Boltzmann resistivity and Eliashberg equations (6 atoms, 6×6×6 k-mesh, 3×3×3 q-mesh, 16×16×16 fine k- and q-mesh): 6.3 min on 60 vCPUs (Intel Xeon).", "Together these used 6.4 vCPU-hours."]}}